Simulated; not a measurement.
{"formula": "Sr6TeSe2S3", "space_group": "C2/m", "property": "Seebeck coefficient against doping and temperature", "of": {"carriers": "holes"}, "method": {"name": "Boltzmann equation at a constant relaxation time, on HSE06's bands with spin–orbit coupling, as our own script fitted them to its levels and r²SCAN's", "program": "The DFT code and BoltzTraP2 26.3.1", "known_error": "In our only tests with gaps over 1 eV in r²SCAN, on three oxides and TiCoSb, whose gaps reach 2.2 eV, it fell short of all 14 measured coefficients, typically by a third. Our checks add no k-points between the lines that a note describes, so a value can occasionally be off by several times what they show, above all where many bands cross near an edge, as in a supercell."}, "notes": ["Each mass is that of one parabolic band with as many holes and the same conductivity or Seebeck coefficient.", "The values without an axis are for grains of all orientations side by side. In so low a symmetry the axes are the conductivity's principal ones, which are found anew at each doping and temperature.", "While one sign of carrier conducts, the coefficient depends on how the relaxation time changes with energy, and not on its length. The second set of values has scattering in proportion to the density of states, which in doped crystals missed measurements by more, nearly always falling short, and sometimes had the wrong sign.", "The highest power factor is sought among the dopings of 10¹⁷ to 10²¹ per cm³ that give the coefficient the carriers' own sign, and leave the Fermi level within 0.5 eV of the gap.", "Doping only moves the Fermi level in the static crystal's bands, which is crude at 10²¹ per cm³. Phonon drag and polarons are left out, and whether the crystal can be so doped or so heated isn't calculated.", "The remaining notes are on the crystal's structure and ground state.", "The gap in r²SCAN+rVV10 is typically 20 to 30% too narrow, by our tests.", "With spin–orbit coupling a gap in r²SCAN+rVV10 is usually too narrow, so it needn't be nearer the real one than the gap without."], "structure": {"cell": {"a": 19.126, "b": 4.38, "c": 8.785, "beta": 103.4}, "sites": [["Sr", "4i", 0.1659, 0, 0.5874], ["Sr", "4i", 0.1728, 0, 0.0819], ["Sr", "4i", 0.4981, 0, 0.2666], ["Te", "2a", 0, 0, 0], ["Se", "4i", 0.3329, 0, 0.6651], ["S", "2c", 0, 0, 0.5], ["S", "4i", 0.3334, 0, 0.1686]], "relaxed_in": "r²SCAN+rVV10", "starting_structure": "a calculated one from the Alexandria database"}, "values": {"net_doping_per_cm3": [1e+18, 1e+19, 1e+20, 1e+21], "seebeck_coefficient_microvolt_per_K": {"300 K": [453, 262, 109, 24], "600 K": [558, 362, 179, 47], "900 K": [615, 417, 226, 69]}, "seebeck_coefficient_with_scattering_by_density_of_states_microvolt_per_K": {"300 K": [384, 193, 51, 22], "600 K": [484, 289, 113, 25], "900 K": [546, 349, 162, 32]}, "seebeck_coefficient_by_axis_microvolt_per_K": {"best conducting": {"300 K": [459, 268, 115, 23], "600 K": [567, 370, 187, 43], "900 K": [621, 424, 232, 63]}, "second": {"300 K": [449, 257, 102, -5], "600 K": [542, 345, 157, 25], "900 K": [588, 390, 197, 63]}, "third": {"300 K": [426, 232, 69, 76], "600 K": [526, 330, 156, 110], "900 K": [617, 421, 243, 124]}}, "conductivity_over_relaxation_time_1e18_per_ohm_m_s": {"300 K": [0.045, 0.44, 3.7, 19], "600 K": [0.035, 0.35, 3.2, 18], "900 K": [0.029, 0.29, 2.7, 17]}, "conductivity_over_relaxation_time_by_axis_1e18_per_ohm_m_s": {"best conducting": {"300 K": [0.091, 0.9, 8.0, 47], "600 K": [0.076, 0.75, 7.0, 44], "900 K": [0.064, 0.64, 6.0, 40]}, "second": {"300 K": [0.03, 0.29, 2.4, 5.5], "600 K": [0.022, 0.22, 1.9, 6.0], "900 K": [0.016, 0.16, 1.4, 6.1]}, "third": {"300 K": [0.014, 0.13, 0.85, 3.9], "600 K": [0.0085, 0.082, 0.64, 4.6], "900 K": [0.0063, 0.062, 0.55, 5.0]}}, "fermi_level_below_the_valence_band_top_eV": {"300 K": [-0.07, -0.01, 0.09, 0.31], "600 K": [-0.21, -0.09, 0.05, 0.31], "900 K": [-0.37, -0.19, 0.0, 0.29]}, "conductivity_mass_in_electron_masses": {"300 K": [0.62, 0.64, 0.75, 1.5], "600 K": [0.79, 0.8, 0.89, 1.6], "900 K": [0.98, 0.99, 1.1, 1.7]}, "seebeck_mass_in_electron_masses": {"300 K": [0.73, 0.75, 0.86, 0.79], "600 K": [0.83, 0.83, 0.86, 0.78], "900 K": [0.85, 0.86, 0.86, 0.79]}, "highest_power_factor_over_relaxation_time_1e10_W_per_m_K2_s": {"300 K": 4.5, "600 K": 10, "900 K": 15}, "doping_at_that_power_factor_per_cm3": {"300 K": 8e+19, "600 K": 1e+20, "900 K": 2e+20}, "seebeck_coefficient_at_that_power_factor_microvolt_per_K": {"300 K": 123, "600 K": 158, "900 K": 170}, "gap_of_these_bands_eV": 2.58}, "ground_state": {"method": "r²SCAN+rVV10", "program": "dft", "energy_above_hull_meV_per_atom": 27, "magnetic_order": "none"}, "notes_on_the_results": {"notes": ["The bands are r²SCAN's, corrected by a fit to HSE06's own levels at 36 k-points. Near the edges the fit misses a point that is left out of it by about 2 meV, on average.", "The bands have a gap of 2.58 eV, against a gap of 2.18 eV in r²SCAN with spin–orbit coupling.", "Within 0.3 eV of their top, the valence bands have maxima at Γ (one valley) and at Γ (one valley, 0.26 eV lower).", "The sums count the calculated bands' states within 1.2 eV of the band edges, with BoltzTraP2's limit on the Fermi function's argument (fd._FD_XMAX) set to 60. For the second set, our script finds the mean squared velocity at each energy in bins of 0.005 meV, on up to eight randomly shifted k-meshes.", "BoltzTraP2 interpolated the bands from 1,451 k-points that symmetry leaves distinct, and misses further points near the edges by about 1 meV. The crystal's lattice planes lie up to 9.3 Å apart, so each k-point near a band edge was put on a line of 16 across the zone, at right angles to those planes. As a check, the sums were repeated with lines of half as many, and with a Fourier series that is smoother from one line to the next, each time with other random shifts. That changes the given tables of Seebeck coefficients and conductivities by 1% or less, with a coefficient's size taken as at least 86 μV/K and at most 500."]}, "run_times": {"this_property": ["r²SCAN single point, 2 runs (12 atoms): 12 s (36 k-points) and 26 s (120 k-points) on 4 vCPUs (AMD EPYC).", "r²SCAN single point with band energies (12 atoms, 36 k-points, bands at 64 k-points): 11 s on 16 vCPUs (AMD EPYC).", "r²SCAN single point with band energies (12 atoms, 36 k-points, bands at 32 k-points): 22 s on 4 vCPUs (AMD EPYC).", "r²SCAN+SOC single point with band energies, 8 runs (12 atoms, 36 k-points): from 9 s (bands at 6 k-points) to 76 s (bands at 110 k-points) on 16 vCPUs, summing to 5.1 min.", "Gaussian-process model of a hybrid's correction to the bands, 3 runs: 1 to 2 s each on 4 vCPUs (Intel Xeon), summing to 4 s.", "HSE06+SOC single point with band energies, 2 runs (12 atoms, 15 k-points, light settings): 60 s (bands at 12 k-points) and 3.9 min (bands at 18 k-points) on 16 vCPUs.", "r²SCAN+SOC single point with band energies, 10 runs (12 atoms, 36 k-points): from 82 s (bands at 108 k-points) to 5.6 min (bands at 107 k-points) on 16 vCPUs (Intel Xeon), summing to 24 min.", "BoltzTraP2, band interpolation and Boltzmann transport, 3 runs (12 atoms, 9 bands): from 14 s (732 irreducible k-points) to 25 s (1,451 irreducible k-points) on 4 vCPUs (AMD EPYC), summing to 58 s.", "BoltzTraP2, band interpolation and search for valleys (12 atoms, 9 bands, 381 irreducible k-points): 4 s on 4 vCPUs (AMD EPYC).", "Together these used 9.2 vCPU-hours."]}}